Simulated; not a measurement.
{"formula": "CoMn2Ti2S8", "space_group": "C2/m", "property": "magnetic moments under pressure", "method": {"name": "r²SCAN, from cells of slightly less and more volume with the shape and atoms relaxed, at 0 K", "program": "dft", "known_error": "In our tests of r²SCAN on three strongly magnetic metals, the net moment's fall with pressure was within 12% of the measured one in two of them, but three times too small in YFe₂, and in 29 crystals whose d ln m/d ln V was 1 or more, another meta-GGA found no magnetic order in half, and typically differed by a factor of two in the rest."}, "notes": ["The remaining notes are on the crystal's structure and ground state.", "Without a U, r²SCAN can turn an insulating sulfide or selenide with moments into a metal, as r²SCAN did GaV₄S₈ in our tests, though most such metals had no gap in HSE06 either.", "r²SCAN can give a metal moments that are too large, or that the real one lacks, and can choose the wrong order."], "values": {"log_moment_slope_with_log_volume": 0.33, "hydrostatic_bulk_modulus_GPa": 61.2}, "structure": {"cell": {"a": 11.128, "b": 6.912, "c": 8.027, "beta": 132.24}, "sites": [["Co", "2a", 0, 0, 0], ["Mn", "4h", 0, 0.2607, 0.5], ["Ti", "4i", 0.2623, 0, 0.0162], ["S", "4i", 0.0261, 0, 0.3254], ["S", "4i", 0.4578, 0, 0.6681], ["S", "8j", 0.2067, 0.2447, 0.17]], "relaxed_in": "r²SCAN", "starting_structure": "a calculated one, made by putting other elements into a structure from the Materials Project or the Crystallography Open Database and relaxing it with the learned potential PET-OMat"}, "ground_state": {"method": "r²SCAN", "program": "dft", "energy_above_hull_meV_per_atom": 60, "magnetic_order": "ferromagnetic"}, "notes_on_the_results": {"notes": ["With 2% less and more volume (steps of 0.02 in ln V), and the shape and atoms relaxed, in the same magnetic order, the pressure changes by +1.30 and −1.15 GPa, which is a bulk modulus of 61.2 GPa. Each 1% of volume changes a by 0.48%, b by 0.23% and c by 0.37%, and the angles too.", "The integral of the spin density's size, which is 0.80 μB per atom, changes by −0.66% when squeezed and by +0.65% when stretched, so d ln m/d ln V is 0.33. The net moment doesn't change."]}, "run_times": {"this_property": ["r²SCAN relaxation in a fixed cell, 9 runs (13 atoms, 360 k-points, spin-polarised): from 44 s (4 steps) to 70 s (6 steps) on 16 vCPUs (AMD EPYC), summing to 8.6 min."]}}